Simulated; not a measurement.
{"formula": "C2H14B2N2", "space_group": "P2_1/c", "property": "effective masses", "method": {"name": "r²SCAN+rVV10 without spin–orbit coupling or phonons, as the bare bands' conductivity masses, averaged over each edge's carriers at 300 K", "program": "The DFT code and BoltzTraP2 26.3.1"}, "notes": ["A carrier's mass is the harmonic mean over directions.", "The distance to the next band is the least at one k-point, among the states within 0.1 eV of the edge.", "Coordinates of k are in the reciprocal axes of the conventional cell.", "The remaining notes are on the crystal's structure and ground state.", "In a crystal of molecules, the gap in r²SCAN+rVV10 was typically 35 to 45% narrower than by G₀W₀ in our tests."], "caution": "Some of these results are doubtful; see the notes after them.", "structure": {"cell": {"a": 8.562, "b": 8.43, "c": 8.78, "beta": 96.07}, "sites": [["C", "4e", 0.1447, 0.1943, 0.3077], ["C", "4e", 0.2778, 0.6171, 0.3859], ["H", "4e", 0.0555, 0.1878, 0.3869], ["H", "4e", 0.0907, 0.1681, 0.1927], ["H", "4e", 0.0938, 0.6073, 0.923], ["H", "4e", 0.1614, 0.6317, 0.7105], ["H", "4e", 0.1704, 0.6015, 0.4411], ["H", "4e", 0.1964, 0.1877, 0.8095], ["H", "4e", 0.2531, 0.594, 0.2635], ["H", "4e", 0.3206, 0.1012, 0.4588], ["H", "4e", 0.3543, 0.0884, 0.281], ["H", "4e", 0.358, 0.7031, 0.0226], ["H", "4e", 0.3669, 0.5339, 0.4345], ["H", "4e", 0.4085, 0.2066, 0.1023], ["H", "4e", 0.453, 0.0618, 0.6362], ["H", "4e", 0.4769, 0.7156, 0.6994], ["B", "4e", 0.2016, 0.6009, 0.8438], ["B", "4e", 0.4978, 0.6961, 0.8377], ["N", "4e", 0.2674, 0.0746, 0.3515], ["N", "4e", 0.3358, 0.7182, 0.9067]], "relaxed_in": "r²SCAN+rVV10", "starting_structure": "a measured one from the Crystallography Open Database"}, "values": {"electron_mass_mₑ": 1.2, "electron_masses_by_direction_mₑ": {"at 20° from [10−1]": 0.78, "at 21° from [101]": 1.2, "along b": 3.0}, "electron_density_of_states_mass_mₑ": 1.4, "effective_density_of_conduction_states_at_300_K_per_cm3": 4.2e+19, "conduction_bottom_at": "Γ", "distance_to_the_next_conduction_band_eV": 0.27, "hole_mass_mₑ": 7.8, "hole_masses_by_direction_mₑ": {"at 5° from a": 4.1, "along b": 12, "at 5° from the normal to the ab plane": 18}, "hole_density_of_states_mass_mₑ": 12, "effective_density_of_valence_states_at_300_K_per_cm3": 1e+21, "valence_top_at": "near k = (0.15, 0.09, 0.32)", "distance_to_the_next_valence_band_eV": 0.0}, "ground_state": {"method": "r²SCAN+rVV10", "program": "dft", "energy_above_hull_meV_per_atom": 149, "magnetic_order": "none"}, "notes_on_the_results": {"notes": ["The remaining notes are on the crystal's structure and ground state.", "Its volume ends 5% smaller than in the measured structure from which it began. The calculation leaves out thermal and zero-point expansion."], "on_the_method": {"known_error": "We have no test on crystals of molecules or on bands as narrow as its holes', whose masses depend strongly on the functional, and whose real carriers often hop as small polarons."}}, "run_times": {"this_property": ["r²SCAN+rVV10 single point with band energies, 7 runs (80 atoms, 3×3×3 k-mesh): from 5 s (bands at 5 k-points) to 75 s (bands at 320 k-points) on 16 vCPUs, summing to 3.9 min.", "BoltzTraP2, band interpolation and Boltzmann transport (80 atoms, 10 bands, 479 irreducible k-points): 15 s on 4 vCPUs (Intel Xeon).", "Together these used 64 vCPU-minutes."]}}